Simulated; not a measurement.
{"material": "amorphous SiO₂/largely crystalline HfO₂ with an oxide layer of 75% Bi and 25% La", "family": "dipole layers between amorphous silica and largely crystalline hafnia", "design": {"dopant": "La", "codopant": "Bi", "share": 75}, "added_cations_1e14_per_cm2": {"Bi": 5.44, "La": 1.81}, "method": "Learned potentials made this structure. NEP89 quenched the two films, and PET-MAD relaxed them, and then, with every mass set to 25 u, melted the middle of the stack at 5000 K, held it at 3200 K for 4.5 ps, cooled it to 1400 K in 9 ps and then to 100 K, and relaxed it. r²SCAN at 500 eV (PAW, Γ point, dipole correction) then relaxed it for up to 12 steps, towards 0.12 eV/Å. Atoms tagged 0 stayed where the potentials put them, and those tagged 2 moved as one body. The undoped stacks' and crystalline oxides' values were calculated beforehand in the DFT code, with the same PAW files. A threshold shift is the vacuum step of a blank, which is the same stack with a layer of HfO₂, less this stack's.", "check_against_measurements": "This method missed its check: for six elements, differences between mean shifts were 0.32 V off, where 0.25 was allowed and predicting no change gives 0.44. That supports a large change's direction, and not its size. The other quantities are unchecked. No measured shift was compared for Bi.", "limits": "There is no silicon channel, gate metal or fixed charge, and the layer was put at the interface by hand. The potentials have no explicit long-range electrostatics. PET-MAD's energies favour large dipoles more than r²SCAN's do, so it probably exaggerates differences between layers. The slab's free faces can set its gap. The melt's height is fixed by an assumed volume for each oxide, which the added thickness mostly repeats.", "note": "This is one small glass. Its step scatters from glass to glass by 0.6 to 1.2 V, depending on the layer, so only the mean of many is a prediction. A state's shares are as the DFT code divides it among the atoms, and another division would give other shares.", "zero_of_the_shifts": "The blank only adds HfO₂ to HfO₂, which should shift nothing, yet its vacuum step lies 0.26 ± 0.05 V from that of the stack with no layer, for an unknown cause. So the zero of these shifts is unsure by about that much, and those from the blank were mostly more negative than the measured ones.", "threshold_shift_of_all_cells_V": {"mean": -0.705, "standard_error": 0.06, "cells": 126, "mean_from_the_stack_with_no_layer": -0.448}, "r2SCAN": {"vacuum_step_hafnia_less_silica_eV": -0.797, "slab_gap_eV": 2.378, "highest_filled_state_shares": {"Si": 0.0, "O": 0.79, "Hf": 0.04, "La": 0.01, "Bi": 0.16}, "lowest_empty_state_shares": {"Si": 0.01, "O": 0.43, "Hf": 0.01, "La": 0.02, "Bi": 0.53}, "threshold_shift_V": -0.986, "largest_force_left_eV_per_angstrom": 0.089, "dopants": {"Bi": {"effective_coordination_number": 3.82, "oxygen_bond_angstrom": 2.196, "share_of_its_oxygens_on_Si": 0.17, "share_of_its_oxygens_on_Hf": 0.67}, "La": {"effective_coordination_number": 4.78, "oxygen_bond_angstrom": 2.382, "share_of_its_oxygens_on_Si": 0.5, "share_of_its_oxygens_on_Hf": 0.4}}, "Si_O_Si_bridges": 44, "oxygens_on_one_Si": 8, "O_O_bonds": 0}, "structure_from_the_learned_potentials": {"cell_angstrom": [10.5, 10.5, 30.0], "elements": "Si Si Si O O Si O Si O O O O O Si O Si O Si O O O Si O O Si O O O O O Si Si Si O Si Si O Si O O O O Si O Si O O O O O Si Si O O O Si Si O O O Si O O Si O O O O O O O O O O Hf O Hf Hf Hf O O Hf O O O O O O Hf Hf O Hf Hf O O Hf Hf O O Hf Hf Hf O O O Hf O Hf O Hf Hf O O O O O Hf O O Hf O O O O O O O O O O Hf O O O O O Hf O O Hf O O O Hf O O La O Bi La O O O Bi O O Bi Bi O O Bi O Bi O", "tags": "01111111100001010101110111110010001100111110011111000000000100001001011121112222112112211221212212122121211122121112112211112121121122212122222111111111111111111111", "positions_angstrom": [[6.223, 4.49, 6.749], [6.437, 4.436, 9.886], [8.533, 5.907, 11.447], [1.086, 5.335, 12.258], [9.683, 8.532, 14.05], [0.856, 5.976, 10.78], [1.008, 4.883, 9.616], [0.666, 8.862, 13.429], [9.841, 6.558, 10.756], [4.187, 0.811, 6.099], [7.568, 8.087, 6.2], [6.368, 3.982, 8.277], [7.666, 4.291, 6.001], [2.094, 6.034, 13.336], [9.73, 7.758, 7.682], [8.536, 3.003, 11.239], [4.166, 2.169, 8.293], [5.901, 8.929, 12.142], [9.373, 4.705, 7.936], [8.807, 4.425, 12.064], [4.711, 9.937, 12.679], [3.564, 0.308, 11.799], [4.89, 8.663, 6.554], [2.639, 1.22, 12.695], [8.149, 7.985, 13.871], [5.144, 4.973, 10.766], [8.18, 6.82, 12.737], [5.411, 7.413, 11.932], [3.679, 10.112, 8.392], [10.27, 10.38, 7.409], [6.916, 9.447, 9.191], [9.988, 9.17, 8.423], [6.169, 7.696, 7.009], [6.127, 0.39, 8.574], [5.068, 5.828, 12.195], [0.631, 4.94, 15.706], [9.416, 6.224, 5.652], [9.2, 7.764, 6.147], [9.606, 3.088, 10.041], [1.403, 4.401, 17.051], [1.166, 10.102, 14.317], [0.472, 9.144, 11.812], [1.52, 8.797, 10.571], [8.571, 9.499, 9.1], [10.389, 3.931, 8.948], [3.544, 5.854, 12.721], [6.516, 9.461, 10.755], [7.49, 5.673, 10.228], [1.871, 7.208, 10.593], [7.04, 9.045, 13.313], [9.216, 4.729, 6.305], [3.746, 9.859, 6.772], [6.428, 7.874, 8.633], [5.076, 3.48, 6.144], [2.205, 9.547, 6.232], [0.645, 10.102, 6.076], [0.906, 2.618, 6.406], [0.977, 9.071, 9.043], [0.717, 1.18, 5.604], [9.001, 1.116, 14.859], [3.995, 2.358, 6.673], [5.842, 6.102, 6.711], [2.51, 2.918, 6.28], [4.596, 0.791, 9.055], [4.42, 1.046, 10.625], [0.59, 2.769, 8.026], [10.373, 3.712, 5.73], [2.823, 9.618, 10.957], [10.183, 8.895, 5.381], [7.804, 7.692, 15.418], [8.92, 1.809, 12.189], [7.03, 3.103, 10.634], [9.759, 4.52, 22.797], [8.078, 2.993, 20.387], [9.602, 8.111, 16.708], [0.725, 9.106, 17.355], [1.01, 0.385, 23.09], [6.259, 8.294, 24.187], [2.755, 3.047, 24.189], [6.259, 9.767, 22.798], [4.522, 0.602, 20.778], [9.803, 1.902, 20.455], [6.258, 1.795, 22.604], [7.95, 0.565, 20.905], [0.771, 8.234, 20.354], [4.507, 1.75, 24.562], [1.009, 1.755, 24.562], [1.122, 0.558, 20.947], [6.253, 1.971, 20.419], [9.759, 3.049, 24.19], [2.76, 9.77, 22.804], [9.632, 6.952, 20.383], [6.256, 3.046, 24.189], [0.953, 5.812, 20.981], [1.009, 7.003, 24.563], [9.762, 8.298, 24.191], [4.504, 10.081, 18.602], [2.759, 1.798, 22.604], [7.191, 5.091, 16.347], [4.508, 0.383, 23.089], [4.506, 5.632, 23.083], [7.908, 9.754, 19.212], [6.262, 7.044, 22.6], [4.475, 3.228, 20.843], [8.005, 1.751, 24.561], [1.231, 9.792, 19.214], [6.212, 5.882, 18.956], [2.842, 1.948, 20.475], [8.01, 7.0, 24.556], [1.008, 5.637, 23.087], [6.453, 7.144, 20.52], [1.005, 4.197, 24.616], [6.028, 8.57, 19.05], [1.098, 3.089, 20.675], [2.69, 0.641, 18.848], [4.507, 4.192, 24.61], [1.038, 4.447, 19.159], [2.71, 5.749, 19.132], [9.765, 1.8, 22.606], [2.76, 8.296, 24.189], [9.819, 0.262, 19.147], [2.997, 3.226, 18.731], [4.431, 5.003, 17.201], [8.522, 9.937, 17.072], [8.007, 4.193, 24.612], [7.975, 5.857, 20.97], [9.761, 9.77, 22.803], [3.16, 8.734, 19.49], [10.149, 2.885, 18.642], [6.258, 4.517, 22.797], [2.568, 7.116, 20.527], [8.868, 7.854, 18.502], [4.51, 6.998, 24.556], [2.758, 7.047, 22.602], [9.769, 7.049, 22.603], [4.527, 6.191, 20.911], [8.008, 5.632, 23.085], [8.069, 8.405, 20.74], [2.756, 4.52, 22.801], [8.008, 0.382, 23.089], [4.511, 9.44, 24.614], [8.007, 9.442, 24.615], [1.011, 9.446, 24.619], [4.542, 4.648, 19.336], [5.958, 3.24, 18.829], [4.194, 0.913, 16.782], [5.881, 6.847, 16.863], [9.935, 5.57, 18.955], [3.55, 10.064, 15.35], [0.262, 1.802, 13.486], [1.691, 7.599, 13.585], [5.95, 5.265, 13.406], [6.096, 2.627, 14.916], [7.956, 4.107, 18.367], [6.313, 0.563, 18.836], [10.418, 3.647, 15.035], [7.452, 4.159, 14.502], [9.92, 1.257, 16.927], [10.322, 6.308, 16.004], [1.958, 5.259, 14.738], [7.017, 0.894, 15.656], [4.338, 8.823, 16.845], [3.367, 3.369, 16.589], [8.03, 2.164, 17.1]]}, "structure_after_r2SCAN": {"cell_angstrom": [10.5, 10.5, 30.0], "elements": "Si Si Si O O Si O Si O O O O O Si O Si O Si O O O Si O O Si O O O O O Si Si Si O Si Si O Si O O O O Si O Si O O O O O Si Si O O O Si Si O O O Si O O Si O O O O O O O O O O Hf O Hf Hf Hf O O Hf O O O O O O Hf Hf O Hf Hf O O Hf Hf O O Hf Hf Hf O O O Hf O Hf O Hf Hf O O O O O Hf O O Hf O O O O O O O O O O Hf O O O O O Hf O O Hf O O O Hf O O La O Bi La O O O Bi O O Bi Bi O O Bi O Bi O", "tags": "01111111100001010101110111110010001100111110011111000000000100001001011121112222112112211221212212122121211122121112112211112121121122212122222111111111111111111111", "positions_angstrom": [[6.223, 4.49, 6.749], [6.434, 4.383, 9.861], [8.555, 5.797, 11.293], [1.133, 5.134, 12.111], [9.64, 8.11, 14.031], [0.921, 5.881, 10.696], [1.095, 4.836, 9.501], [0.615, 8.506, 13.435], [9.897, 6.428, 10.657], [4.187, 0.811, 6.099], [7.568, 8.087, 6.2], [6.368, 3.982, 8.277], [7.666, 4.291, 6.001], [2.081, 5.704, 13.294], [9.73, 7.758, 7.682], [8.513, 2.922, 11.168], [4.166, 2.169, 8.293], [5.91, 8.804, 12.129], [9.373, 4.705, 7.936], [8.771, 4.346, 11.986], [4.733, 9.825, 12.647], [3.579, 0.192, 11.788], [4.89, 8.663, 6.554], [2.599, 1.02, 12.699], [8.068, 7.68, 13.773], [5.178, 4.9, 10.782], [8.078, 6.764, 12.46], [5.38, 7.294, 11.982], [3.679, 10.112, 8.392], [10.27, 10.38, 7.409], [6.915, 9.439, 9.192], [9.988, 9.17, 8.423], [6.169, 7.696, 7.009], [6.127, 0.39, 8.574], [5.092, 5.692, 12.235], [0.599, 4.292, 15.444], [9.416, 6.224, 5.652], [9.2, 7.764, 6.147], [9.634, 3.058, 10.027], [1.27, 3.563, 16.739], [1.142, 9.72, 14.336], [0.483, 8.933, 11.835], [1.534, 8.7, 10.552], [8.571, 9.499, 9.1], [10.389, 3.931, 8.948], [3.568, 5.693, 12.755], [6.525, 9.368, 10.757], [7.517, 5.595, 10.081], [1.918, 7.126, 10.527], [7.033, 8.87, 13.327], [9.216, 4.729, 6.305], [3.746, 9.859, 6.772], [6.428, 7.874, 8.633], [5.076, 3.48, 6.144], [2.205, 9.547, 6.232], [0.645, 10.102, 6.076], [0.906, 2.618, 6.406], [0.977, 9.071, 9.043], [0.717, 1.18, 5.604], [8.892, 0.48, 14.62], [3.995, 2.358, 6.673], [5.842, 6.102, 6.711], [2.51, 2.918, 6.28], [4.596, 0.791, 9.055], [4.397, 0.996, 10.629], [0.59, 2.769, 8.026], [10.373, 3.712, 5.73], [2.838, 9.514, 10.934], [10.183, 8.895, 5.381], [7.679, 7.076, 15.198], [8.793, 1.661, 12.05], [7.012, 3.032, 10.564], [9.683, 3.516, 22.491], [8.02, 2.033, 20.133], [9.504, 7.333, 16.469], [0.666, 8.28, 17.051], [0.934, -0.619, 22.784], [6.183, 7.289, 23.881], [2.679, 2.043, 23.883], [6.183, 8.763, 22.492], [4.456, -0.373, 20.473], [9.755, 0.968, 20.176], [6.182, 0.791, 22.298], [7.859, -0.401, 20.619], [0.706, 7.268, 20.047], [4.431, 0.746, 24.256], [0.933, 0.751, 24.256], [1.061, -0.406, 20.658], [6.191, 1.043, 20.131], [9.682, 2.045, 23.883], [2.684, 8.766, 22.497], [9.556, 6.026, 20.091], [6.18, 2.042, 23.883], [0.896, 4.835, 20.674], [0.933, 5.999, 24.257], [9.686, 7.294, 23.885], [4.451, 9.154, 18.406], [2.683, 0.793, 22.298], [7.313, 4.376, 16.126], [4.432, -0.621, 22.783], [4.43, 4.628, 22.776], [7.822, 8.841, 18.956], [6.186, 6.04, 22.294], [4.38, 2.266, 20.522], [7.928, 0.746, 24.254], [1.167, 8.853, 18.942], [6.059, 5.015, 18.61], [2.757, 1.001, 20.178], [7.934, 5.996, 24.25], [0.932, 4.633, 22.78], [6.368, 6.192, 20.222], [0.929, 3.193, 24.31], [5.948, 7.683, 18.825], [1.049, 2.144, 20.399], [2.619, -0.301, 18.551], [4.431, 3.188, 24.304], [0.979, 3.53, 18.865], [2.647, 4.84, 18.789], [9.689, 0.796, 22.3], [2.683, 7.292, 23.883], [9.763, -0.657, 18.893], [2.882, 2.293, 18.398], [4.382, 3.985, 16.858], [8.446, 9.158, 16.82], [7.931, 3.189, 24.306], [7.888, 4.887, 20.629], [9.685, 8.766, 22.496], [3.094, 7.796, 19.248], [10.088, 1.992, 18.388], [6.182, 3.513, 22.491], [2.501, 6.153, 20.229], [8.795, 6.989, 18.241], [4.434, 5.994, 24.25], [2.681, 6.043, 22.296], [9.693, 6.045, 22.297], [4.447, 5.191, 20.616], [7.931, 4.628, 22.779], [7.989, 7.447, 20.472], [2.679, 3.516, 22.494], [7.932, -0.622, 22.783], [4.435, 8.436, 24.308], [7.931, 8.438, 24.309], [0.935, 8.442, 24.313], [4.459, 3.698, 19.002], [5.921, 2.342, 18.563], [4.106, 0.151, 16.482], [5.717, 5.942, 16.498], [9.914, 4.704, 18.629], [3.454, 9.253, 15.133], [0.178, 1.301, 13.272], [1.632, 7.249, 13.606], [5.957, 5.088, 13.45], [5.979, 2.061, 14.712], [7.919, 3.248, 18.147], [6.249, -0.325, 18.533], [10.368, 3.14, 14.587], [7.381, 3.54, 14.244], [9.846, 0.373, 16.658], [10.237, 5.609, 15.743], [1.952, 4.784, 14.596], [6.88, 0.304, 15.444], [4.291, 8.007, 16.606], [3.233, 2.409, 16.245], [7.999, 1.401, 16.891]]}, "run_times": ["melt and quench of 2 cells with the learned potential PET-MAD, 64 runs (164 atoms): 2,636 to 8,797 s each on 4 vCPUs (AMD EPYC, Intel Xeon).", "r²SCAN relaxation, 127 runs (164 atoms): 116 to 1,249 s each on 16 vCPUs (AMD EPYC, Intel Xeon).", "HSE06 single point, 4 runs (164 atoms): 659 to 1,110 s each on 16 vCPUs (Intel Xeon)."]}